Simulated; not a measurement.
{"step": "Al(CH3)3* → Al(CH3)2* + CH3*", "covered_by": "acac*, 4 in the cell, or 2.5 a nm²", "abbreviations": {"acac": "acetylacetonate, C5H7O2"}, "face": "RuAl(100)", "about": "Part of a network of reactions for the thermal atomic layer deposition of RuAl on itself. The slab was cut from the crystal at rev-vdW-DF2's lattice (a = 2.993 Å), and is 8.8 Å thick, with its lowest 57% of atoms held and Al outermost. In rev-vdW-DF2 it had the lowest surface energy of 8 endings of 5 low-index faces that aren't polar, each in its smallest cell, at chemical potentials midway between those of the film's equilibria with its two neighbouring solids. In rev-vdW-DF2's tests of this slab with Cl, CO and an adatom, a finer k-mesh than the energies' moved an energy of adsorption by up to 0.02 eV (0.9%), a wider cell (where the site was the same) by 0.02 eV (0.9%), and more held layers by 0.02 eV (1.2%), where the percentages are of those energies' mean size.", "method": "Plane-wave PAW DFT in our DFT code. rev-vdW-DF2 made the structures and vibrations, from starts that learned potentials proposed, and r²SCAN+rVV10, optB88-vdW and RPBE are single points on those structures. optB88-vdW is close kin to rev-vdW-DF2, so their agreement shows little. RPBE has no dispersion, so it binds large fragments too weakly, to the slab and to each other. A star marks what is adsorbed. Energies are electronic, with no zero-point energy unless they say so. PET-MAD ran with D3 dispersion. The slab is Al72Ru54, with its lowest 72 atoms held, in a cell of 1.61 nm² by 27.5 Å, with a dipole correction. Its k-mesh is 2×2 shifted for structures and 3×3 for energies, which are extrapolated from a Gaussian smearing of 0.2 eV. Each energy had a search for lower electronic states. rev-vdW-DF2's also tested for a magnet, and the other methods have spin only where it found one. In a bond or a structure the slab's atoms are marked (s) and the layer's (l), and z is from the slab's highest atom under the layer alone. Atoms count as bonded within 1.22 times the sum of their covalent radii plus 0.1 Å, and hollows of different stacking aren't told apart. Wavenumbers are with the slab held still, so by the reduced mass the stretch of a bond to one of its atoms is too low, by up to about half where that atom is much the lighter. The layer is held still too, so the stretch of a heavy atom's bond to one of its light atoms can be several times too low. The layer's copies are spectators, and whatever the equation names is added to them. Every structure has that same count, which stay whole on the slab but are arranged anew, and its energy is taken against the layer alone, as its own search arranged it, which needn't be the lowest way. What is added can squeeze the spectators into the rest of a small cell, which can cost more than on a wide face at this coverage. Only a metal atom that is added, bare or in a complex, may bond to spectators, and not if one of its ligands is their like. Any other bond to one counts as another species, and so as another step. Whether such a layer would form, or last at a process's temperature, isn't tested here. Each reactant and product is at its lowest found, in a cell of its own with the whole layer. But Al(CH3)3* was sought by landing the free molecule, so a lower form may lie behind a barrier. A path may pass through such a form, and the values still count from the given one.", "the_layer_alone_in_rev-vdW-DF2": {"copies_by_their_bonds": {"O to 1 Al (×2)": 3, "C to 1 Al; O to 1 Al (×2)": 1}}, "search": "The learned potential PET-MAD began 18 scans and 40 guesses with the bonds half made, tried tops in 112 further arrangements of the spectators, and refined the lowest. DFT tried 2 of its lowest paths, and a lower one may exist. Moves between sites, of the spectators too, are taken to be faster than the step.", "known_errors": ["Against 15 barriers of small molecules on Ru, Rh, Ir and NiAl, derived from measurements (three are those of functionals that match molecular beams, one of them RPBE), the mean absolute error was 0.41 eV (46% of the mean size) in rev-vdW-DF2, 0.50 (55%) in r²SCAN+rVV10, 0.35 (39%) in optB88-vdW and 0.16 (18%) in RPBE. On average rev-vdW-DF2 put the 7 from the gas 0.56 eV (77%) too low, the 5 splittings on the surface 0.29 eV (31%) too low and the 3 recombinations 0.28 eV (22%) too high. In rev-vdW-DF2, 29 differences between them of over 0.2 eV (0.87 on average) were 58% off, and 86% had the right sign. So rev-vdW-DF2 missed our pass mark (0.2 eV and 25%, with differences under 50% off and 85% right in sign). RPBE met it. Trends between faces are barely tested. No measured case had a halogen, a precursor or a large ligand, or was on Mo or a silicide.", "In all 26 whole reactions that were checked against tabulated enthalpies (of metal halides, carbonyls and RuO₄), all four methods put the way from the gaseous precursor to the film too far uphill, by a mean 1.6 to 1.9 eV a molecule (47% to 57% of the mean size). Their spread doesn't show this error, and how it's shared among the steps is unknown.", "That check is of clean faces. Among spectators only two values were checked, water's binding among O on Ru and CO's barrier to burning among O on Rh (with 0.44 of a layer, against the measured 0.5), and the mean absolute error was 0.18 eV (20% of the mean size) in rev-vdW-DF2, 0.33 (37%) in r²SCAN+rVV10, 0.18 (21%) in optB88-vdW and 0.27 (30%) in RPBE. These are too few for a pass.", "A lower arrangement may exist. A fragment that is no step's reactant has seldom had such a start.", "Of 161 random states and tops on covered faces, a search twice as long from another seed found one lower by over 0.1 eV for 29 (18%), by 1.12 eV at most, and only a higher one for 25. It found one for 1 of the 2 that had none.", "In 14 random cases with no spin in the narrower cells, VASP's r²SCAN+rVV10 gave the saddles' heights over their two ends within 0.008 eV of this program's on average (1.0% of their mean size), and 0.04 eV at worst."], "outcome": "The top is a saddle that was converged on DFT's forces, with a negative curvature along its mode. DFT relaxations from its two sides gave the structures before and after it. Those could stop at 0.05 eV/Å, so either may be a shelf and no true minimum.", "top_above_the_reactants_eV": {"covered": {"rev-vdW-DF2": 1.48, "r²SCAN+rVV10": 1.56, "optB88-vdW": 1.56, "RPBE": 1.62, "range": "0.14 eV, 9% of their mean size (0.08 eV without RPBE)"}, "clean": {"rev-vdW-DF2": 0.95, "r²SCAN+rVV10": 1.13, "optB88-vdW": 0.91, "RPBE": 0.85}}, "top_above_the_free_molecule_eV": {"covered": {"rev-vdW-DF2": 0.0, "r²SCAN+rVV10": -0.16, "optB88-vdW": -0.15, "RPBE": 1.79, "range": "1.95 eV, 371% of their mean size (0.16 eV without RPBE)", "signs": "differ, but only by RPBE's"}, "clean": {"rev-vdW-DF2": -0.54, "r²SCAN+rVV10": -0.58, "optB88-vdW": -0.56, "RPBE": 0.3}}, "top_above_the_products_eV": {"covered": {"rev-vdW-DF2": 1.3, "r²SCAN+rVV10": 1.28, "optB88-vdW": 1.29, "RPBE": 1.31, "range": "0.03 eV, 2% of their mean size (0.02 eV without RPBE)"}, "clean": {"rev-vdW-DF2": 0.51, "r²SCAN+rVV10": 0.49, "optB88-vdW": 0.54, "RPBE": 0.61}}, "reaction_energy_eV": {"covered": {"rev-vdW-DF2": 0.18, "r²SCAN+rVV10": 0.28, "optB88-vdW": 0.27, "RPBE": 0.31, "range": "0.13 eV, 50% of their mean size (0.10 eV without RPBE)", "signs": "agree"}, "clean": {"rev-vdW-DF2": 0.43, "r²SCAN+rVV10": 0.63, "optB88-vdW": 0.37, "RPBE": 0.24}}, "rise_of_the_top_from_the_clean_face_eV": {"rev-vdW-DF2": 0.54, "r²SCAN+rVV10": 0.43, "optB88-vdW": 0.42, "RPBE": 1.48, "range": "1.06 eV, 148% of their mean size (0.12 eV without RPBE)", "signs": "agree"}, "entrance": "PET-MAD pressed the molecule through the layer onto the slab and lifted it off in several ways, and DFT relaxed only the highest point of the lowest one or two, with the height of its centre held and springs that keep its bonds from stretching far, which can raise it. A point whose layer then moved by over 0.8 Å is passed over, so the easiest way in may be lower. It lay 6.5 Å from the slab, and at -0.10 eV against the free molecule in rev-vdW-DF2. So no clear barrier over the gas was seen, but the potential may hide one further in. The layer moved by up to 0.3 Å in that relaxation, so a point further in may lie higher.", "rates": {"about": "By transition-state theory, at kT/h over the highest in free energy of the top and the two sides, with no tunnelling, diffusion or count of equivalent paths. Where two fragments meet, a constant is per site, and is to be multiplied by both coverages. The adsorbate's atoms vibrate harmonically on a rigid slab, with imaginary modes and those under 50 cm⁻¹ raised to that, which understates the entropy of what is loosely bound. They leave out the layer's own vibrations and the entropy of its arrangements.", "°C": [200, 300, 400], "forward": {"rev-vdW-DF2_zero_point_change_to_the_top_eV": 0.02, "rev-vdW-DF2_prefactor_over_the_top_at_300_°C_per_s": "1.4e+12", "log10_rate_constant_per_s": {"rev-vdW-DF2": [-3.8, -1.0, 0.9], "r²SCAN+rVV10": [-4.7, -1.8, 0.3], "optB88-vdW": [-4.7, -1.8, 0.3], "RPBE": [-5.3, -2.2, -0.1], "range": [1.5, 1.2, 1.0], "range_without_RPBE": [0.9, 0.8, 0.6]}}, "backward": {"rev-vdW-DF2_zero_point_change_to_the_top_eV": 0.0, "rev-vdW-DF2_prefactor_over_the_top_at_300_°C_per_s": "1.1e+13", "log10_rate_constant_per_s": {"rev-vdW-DF2": [-0.8, 1.6, 3.3], "r²SCAN+rVV10": [-0.6, 1.8, 3.5], "optB88-vdW": [-0.7, 1.7, 3.4], "RPBE": [-0.9, 1.5, 3.3], "range": [0.3, 0.3, 0.2], "range_without_RPBE": [0.2, 0.2, 0.2]}}, "from_the_gas": {"about": "Of an ideal gas that is trapped at every collision, and then either leaves or takes this step, on 15 sites a nm². It assumes a free way to where the path begins, which may be a ready hole in the layer, so the real chance may be orders of magnitude lower.", "collisions_per_site_and_s_at_10_Pa": [9500.0, 8600.0, 8000.0], "log10_chance_per_collision_if_the_way_in_is_free": {"rev-vdW-DF2": [-7.3, -7.1, -7.0], "r²SCAN+rVV10": [-5.6, -5.7, -5.8], "optB88-vdW": [-5.7, -5.8, -5.8], "RPBE": [-26.3, -22.8, -20.3], "range": [20.7, 17.1, 14.5], "range_without_RPBE": [1.7, 1.4, 1.2]}}}, "in_rev-vdW-DF2": {"apart": {"Al(CH3)3*": "no bond to the slab; Al to a spectator's O", "Al(CH3)2*": "Al to 4 Al and 1 Ru; C to 1 Al; Al to a spectator's O", "CH3*": "C to 1 Al"}, "along_the_path": {"before": {"eV_against_the_top_on_the_structures_mesh": -1.11, "parting_Al1–C6_Å": 2.12, "bonded": "Al to 4 Al and 1 Ru; C to 1 Al (×2)"}, "top": {"eV_against_the_top_on_the_structures_mesh": 0.0, "parting_Al1–C6_Å": 3.74, "bonded": "Al to 2 Al and 2 Ru; C to 1 Al (×2)"}, "after": {"eV_against_the_top_on_the_structures_mesh": -1.3, "parting_Al1–C6_Å": 4.9, "bonded": "Al to 4 Al and 1 Ru; C to 1 Al (×2); Al to a spectator's O"}}, "at_the_top": {"bonds_to_the_slab_Å": {"Al1–Al(s)": [2.43, 2.47], "Al1–Ru(s)": [2.9, 3.01], "C2–Al(s)": [2.44], "C6–Al(s)": [2.02]}, "own_bonds_Å": {"Al1–C2": 2.03, "Al1–C10": 1.98}, "bader_charge_e": "not given, as its basins were doubtful", "work_function_eV": {"the_layer_alone": 2.97, "with_it": 3.0}, "wavenumbers_cm-1": "89i 77 112 134 151 161 180 196 199 212 249 259 454 540 584 586 619 626 643 657 721 1143 1149 1195 1376 1379 1389 1397 1400 1408 2883 2908 2923 2967 2982 3000 3012 3016 3031", "to_the_nearest_spectators_Å": ["H9–H(l) 2.18", "H12–H(l) 2.23", "H3–H(l) 3.02"], "structure_Å": "Al1 0.00 0.00 1.40; C2 1.06 -1.50 2.26; H3 0.19 -1.84 2.87; H4 1.80 -1.05 2.95; H5 1.49 -2.43 1.87; C6 3.38 1.43 2.12; H7 4.41 1.64 2.47; H8 2.97 0.66 2.79; H9 2.79 2.35 2.29; C10 -0.40 1.23 2.89; H11 0.58 1.50 3.33; H12 -0.91 2.16 2.60; H13 -1.01 0.73 3.67; Ru(s) 1.12 1.02 -1.20; Ru(s) -0.97 -0.98 -1.15; Al(s) 1.36 -1.29 -0.15; Al(s) -1.19 1.33 -0.31; Al(s) 3.29 1.09 0.13; H(l) 2.98 3.43 4.17; H(l) -1.10 3.73 4.17; H(l) -2.08 -3.71 3.53"}}, "notes": ["Al(CH3)3* is bound differently on the clean face (Al to 4 Al and 1 Ru; C to 1 Al (×2)), so the two faces' values are of unlike states.", "Some of the clean face's values are from a cell of another width.", "In RPBE the reactant lies above the free molecule at this structure, so barriers and rates from that state mean little there."], "run_times": ["a search for a fragment's layers with the learned potential PET-MAD (266 atoms): 10,473 s on 16 vCPUs (AMD EPYC).", "anneals by molecular dynamics, and relaxations with a learned potential, and not DFT (182 atoms): 135 s on one shared H100.", "relaxations with a learned potential, and not DFT (182 atoms): 2 s on one shared H100.", "rev-vdW-DF2 relaxation of a slab in our DFT code, 4 runs (182 atoms): 1,372 to 1,521 s each on 16 vCPUs (AMD EPYC).", "rev-vdW-DF2 single point on a slab in our DFT code, with a search for lower electronic states, 4 runs (182 to 195 atoms): 48 to 1,594 s each on 16 vCPUs (AMD EPYC, Intel Xeon).", "a search for a fragment's poses with the learned potential PET-MAD (139 atoms): 931 s on 16 vCPUs (AMD EPYC).", "a search for a step's saddles with the learned potential PET-MAD, 2 runs (139 to 195 atoms): 4,604 to 4,814 s each on 16 vCPUs (AMD EPYC, Intel Xeon).", "a search for a fragment's poses among spectators with the learned potential PET-MAD (195 atoms): 2,631 s on 16 vCPUs (AMD EPYC).", "rev-vdW-DF2 search for a saddle and its ends in our DFT code, with the learned potential PET-MAD choosing the steps (195 atoms): 1,382 s on 16 vCPUs (AMD EPYC).", "r²SCAN+rVV10 single point on a slab in our DFT code, with a search for lower electronic states, 2 runs (182 to 195 atoms): 230 to 364 s each on 16 vCPUs (AMD EPYC).", "optB88-vdW single point on a slab in our DFT code, with a search for lower electronic states, 2 runs (182 to 195 atoms): 136 to 203 s each on 16 vCPUs (AMD EPYC, Intel Xeon).", "RPBE single point on a slab in our DFT code, with a search for lower electronic states, 2 runs (182 to 195 atoms): 79 to 90 s each on 16 vCPUs (AMD EPYC).", "rev-vdW-DF2 force constants of an adsorbate by finite differences in our DFT code, 3 runs (195 atoms): 949 to 1,072 s each on 16 vCPUs (AMD EPYC, Intel Xeon)."]}